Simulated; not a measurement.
{"material": "amorphous Si₅₃B₃₀Al₁₇ oxide", "family": "silicate glasses and oxynitrides", "design": {"base": "Si", "second": "B", "second_percent": 30, "third": "Al", "third_percent": 17, "fourth": null, "fourth_percent": 0, "nitrogen": 0}, "nominal_atomic_percent": {"Al": 6.15, "B": 10.85, "O": 63.83, "Si": 19.17}, "method": "One cell of this glass, which learned potentials quenched from the melt and DFT then relaxed. One cell's values scatter about the glass's. Springs kept the hot anions from pairing. So fast a quench leaves more disorder than a real glass has, and the composition may really crystallise or unmix. VASP then calculated the cells in r²SCAN+rVV10 at one k-point, without spin. A cell counts as relaxed if no force is over 0.15 eV/Å. A learned potential proposes how the ions follow a strain or a field, and directions in which it slides are pinned. That can leave one cell's modulus a fifth too high. The moduli are Voigt's averages, an upper bound. Neighbours are counted within 1.32 times the cation's usual distance to its three nearest anions, and their means are over the cations. The mean bond length averages each kind of bond's median. The formation energy is from the elements' crystals and molecules, whose runs had their own cutoff and k-meshes, with no correction. The electrons' responses are plain r²SCAN's. The spectrum is of independent electrons on a finer mesh, with the empty bands raised by HSE06's shift. Tauc's line is fitted where α is 30,000 to 200,000 per cm, and no gap is given where it ends well below the cells' lowest transitions. The index is at 633 nm, from ε∞ in a finite field, with that spectrum's dispersion.", "check_against_measurements": {"summary": "Against measurements on dense films and bulk glasses of oxides and oxynitrides, this method's mean error, and its root-mean-square error in a change, were: density 1% low and 5% (45 cases); Young's modulus 18% low and 21% (29 cases); index 1% high and 3% (34 cases); dielectric constant κ 3% low and 37% (76 cases); Tauc gap 13% low and 23% (31 cases, and 1 with no value). Over amorphous materials of all sorts, they were 1% high and 2% for 50 bond lengths, and 1% high and 13% for 53 coordination numbers. No formation energy or thermal conductivity was compared.", "properties": {"density": {"bar": "met", "least_change_taken_as_resolved": "12%"}, "Young's modulus": {"bar": "missed, with an error in a change of 21% (23% among films), against a bar of 11% and 64% for predicting no change", "least_change_taken_as_resolved": "26%"}, "refractive index": {"bar": "missed, with an error in a change of 4.1% among films, against a bar of 3.5% and 19% for predicting no change", "least_change_taken_as_resolved": "7%"}, "dielectric constant κ": {"bar": "missed, with an error in a change of 37% (45% among films), against a bar of 15% and 90% for predicting no change", "least_change_taken_as_resolved": "57%"}, "Tauc gap": {"bar": "missed, with an error in a change of 23%, against a bar of 9% and 39% for predicting no change", "least_change_taken_as_resolved": "26%"}, "mean bond length": {"bar": "missed, with an error in a change of 2.7% among films, against a bar of 2% and 22% for predicting no change", "least_change_taken_as_resolved": "4%"}, "mean coordination number": {"bar": "missed, with an error in a change of 13% (15% among films), against a bar of 10% and 69% for predicting no change", "least_change_taken_as_resolved": "17%"}}}, "atoms_in_the_cell": {"Al": 5, "B": 11, "O": 62, "Si": 19}, "density_g_per_cm3": 2.076, "youngs_modulus_gpa": 49.612, "mean_coordination": 3.686, "mean_bond_length_angstrom": 1.572, "formation_energy_ev_per_atom": -2.845, "bulk_modulus_gpa": 31.293, "shear_modulus_gpa": 20.073, "failures": [], "structure_from_the_learned_potential": {"cubic_cell_side_angstrom": 11.271, "positions_angstrom": {"Al": [[3.464, 11.047, 0.505], [8.236, 7.649, 0.116], [5.173, 6.876, 11.15], [3.411, 4.26, 0.704], [6.826, 9.424, 1.565]], "B": [[8.249, 5.503, 7.534], [7.779, 0.935, 0.974], [4.341, 5.579, 6.647], [4.366, 5.962, 2.573], [1.35, 0.536, 7.852], [2.427, 8.702, 1.545], [5.806, 4.006, 5.086], [1.663, 3.149, 2.691], [8.343, 10.112, 6.214], [10.067, 10.275, 4.883], [5.108, 2.049, 9.422]], "O": [[9.698, 10.252, 3.556], [10.612, 7.863, 3.186], [7.937, 6.827, 7.342], [4.783, 0.968, 8.667], [0.583, 10.711, 7.612], [2.039, 9.684, 0.621], [10.814, 9.608, 1.258], [4.634, 3.201, 1.749], [1.017, 1.463, 8.802], [7.496, 10.893, 0.975], [3.645, 8.696, 4.631], [5.708, 9.061, 8.72], [0.12, 2.148, 0.014], [5.707, 5.604, 10.131], [7.055, 4.014, 4.553], [6.486, 7.979, 0.45], [0.232, 10.944, 10.433], [3.857, 4.966, 3.347], [3.974, 7.83, 10.348], [4.259, 5.857, 1.191], [9.1, 8.397, 10.067], [4.757, 10.211, 10.984], [7.784, 6.522, 4.738], [2.441, 0.956, 11.023], [9.561, 4.604, 4.018], [1.98, 3.798, 1.54], [8.916, 1.44, 0.399], [8.146, 4.983, 8.762], [0.413, 8.304, 10.299], [4.392, 0.637, 1.708], [3.3, 10.047, 8.854], [8.497, 8.558, 1.741], [8.668, 4.737, 6.479], [3.46, 4.287, 10.285], [0.198, 5.577, 2.532], [1.571, 7.015, 4.374], [0.424, 3.119, 3.259], [4.161, 5.406, 7.967], [5.388, 4.932, 5.99], [11.15, 9.596, 5.362], [6.871, 1.835, 1.532], [10.368, 6.186, 9.367], [8.545, 5.966, 0.014], [5.935, 9.409, 3.066], [4.984, 3.005, 4.584], [8.514, 8.839, 5.691], [1.637, 7.657, 1.846], [5.353, 3.239, 8.816], [2.665, 2.555, 3.448], [7.338, 10.396, 7.072], [4.967, 7.015, 3.138], [3.526, 6.438, 5.973], [5.214, 1.944, 10.786], [9.267, 11.003, 5.767], [6.088, 8.228, 6.194], [10.754, 8.374, 7.828], [9.788, 3.634, 1.609], [9.623, 3.724, 10.329], [3.624, 9.017, 2.068], [4.747, 10.49, 6.724], [1.838, 8.474, 6.566], [2.552, 0.672, 7.186]], "Si": [[9.169, 5.229, 9.994], [5.323, 1.782, 1.11], [5.96, 9.527, 7.191], [7.559, 7.563, 5.954], [3.835, 11.23, 7.843], [9.903, 2.722, 0.278], [2.646, 7.662, 5.42], [0.978, 1.121, 10.396], [10.429, 7.817, 9.342], [0.469, 9.604, 11.227], [4.706, 4.656, 9.308], [4.432, 9.24, 9.742], [9.882, 9.09, 2.448], [8.302, 4.977, 4.923], [10.6, 4.242, 2.842], [4.599, 8.588, 3.329], [0.45, 9.279, 6.87], [0.69, 7.01, 3.027], [4.045, 3.344, 3.343]]}}, "structure_relaxed_by_dft": {"cubic_cell_side_angstrom": 11.248, "positions_angstrom": {"Al": [[3.461, 11.032, 0.487], [8.21, 7.632, 0.124], [5.148, 6.859, 11.149], [3.402, 4.257, 0.708], [6.815, 9.4, 1.57]], "B": [[8.218, 5.507, 7.522], [7.774, 0.921, 0.968], [4.34, 5.571, 6.638], [4.352, 5.944, 2.596], [1.343, 0.553, 7.826], [2.434, 8.681, 1.538], [5.792, 3.969, 5.084], [1.658, 3.126, 2.697], [8.328, 10.105, 6.202], [10.048, 10.263, 4.87], [5.104, 2.04, 9.397]], "O": [[9.686, 10.247, 3.538], [10.592, 7.847, 3.183], [7.911, 6.832, 7.321], [4.782, 0.951, 8.652], [0.585, 10.697, 7.593], [2.046, 9.677, 0.619], [10.795, 9.587, 1.249], [4.63, 3.192, 1.749], [1.005, 1.484, 8.775], [7.477, 10.858, 0.958], [3.629, 8.702, 4.629], [5.68, 9.018, 8.686], [0.137, 2.165, 0.015], [5.695, 5.582, 10.142], [7.037, 3.997, 4.538], [6.461, 7.96, 0.461], [0.235, 10.94, 10.411], [3.858, 4.934, 3.362], [3.952, 7.804, 10.332], [4.228, 5.852, 1.208], [9.071, 8.374, 10.05], [4.748, 10.185, 10.95], [7.764, 6.507, 4.715], [2.454, 0.966, 10.975], [9.547, 4.602, 4.013], [1.986, 3.776, 1.549], [8.916, 1.428, 0.403], [8.104, 4.996, 8.756], [0.414, 8.294, 10.272], [4.382, 0.633, 1.702], [3.282, 10.025, 8.825], [8.478, 8.536, 1.74], [8.635, 4.731, 6.472], [3.442, 4.272, 10.267], [0.206, 5.562, 2.52], [1.577, 7.003, 4.363], [0.417, 3.111, 3.264], [4.167, 5.431, 7.967], [5.363, 4.888, 5.987], [11.132, 9.583, 5.348], [6.868, 1.827, 1.532], [10.343, 6.173, 9.337], [8.549, 5.954, 0.03], [5.939, 9.39, 3.079], [4.977, 2.96, 4.58], [8.499, 8.831, 5.663], [1.628, 7.644, 1.83], [5.325, 3.236, 8.788], [2.655, 2.523, 3.457], [7.321, 10.365, 7.067], [4.953, 6.997, 3.163], [3.535, 6.432, 5.954], [5.226, 1.939, 10.762], [9.248, 10.995, 5.752], [6.065, 8.217, 6.147], [10.718, 8.365, 7.808], [9.77, 3.633, 1.598], [9.597, 3.707, 10.291], [3.633, 8.977, 2.061], [4.733, 10.472, 6.694], [1.836, 8.454, 6.569], [2.551, 0.689, 7.167]], "Si": [[9.147, 5.218, 9.973], [5.321, 1.777, 1.107], [5.939, 9.502, 7.163], [7.541, 7.557, 5.922], [3.827, 11.211, 7.816], [9.887, 2.717, 0.27], [2.646, 7.651, 5.417], [0.984, 1.14, 10.364], [10.402, 7.805, 9.319], [0.476, 9.596, 11.199], [4.69, 4.653, 9.296], [4.411, 9.212, 9.713], [9.863, 9.073, 2.443], [8.281, 4.961, 4.91], [10.576, 4.235, 2.836], [4.597, 8.576, 3.341], [0.449, 9.265, 6.857], [0.695, 6.996, 3.018], [4.037, 3.311, 3.346]]}}, "run_times": ["melt and quench on the learned potential PET-MAD-S 1.6 (with VASP's single points, to correct its pressure), 5 runs (97 to 102 atoms): 5,154 to 6,403 s each on 4 vCPUs (AMD EPYC).", "r²SCAN+rVV10 relaxation in VASP, 6 runs (97 to 102 atoms): 203 to 426 s each on 16 vCPUs (AMD EPYC, Intel Xeon).", "r²SCAN response to a field in VASP, 4 runs (97 to 102 atoms): 611 to 1,611 s each on 16 vCPUs (AMD EPYC, Intel Xeon).", "r²SCAN response to a field in VASP (again, by damped steps, as the Born charges had missed their sum rule), 4 runs (97 to 102 atoms): 1,085 to 2,347 s each on 16 vCPUs (AMD EPYC, Intel Xeon).", "r²SCAN+rVV10 force constants in VASP, 4 runs (97 to 102 atoms): 500 to 812 s each on 16 vCPUs (AMD EPYC).", "r²SCAN+rVV10 elastic constants in VASP, 6 runs (97 to 102 atoms): 584 to 1,267 s each on 16 vCPUs (AMD EPYC, Intel Xeon).", "HSE06 levels in VASP, 4 runs (97 to 102 atoms): 117 to 167 s each on 16 vCPUs (AMD EPYC, Intel Xeon).", "r²SCAN optical spectrum in VASP, 4 runs (97 to 102 atoms): 427 to 579 s each on 16 vCPUs (AMD EPYC, Intel Xeon).", "melt and quench on the learned potential PET-MAD-S 1.6 (102 atoms): 4,492 s on 4 vCPUs (AMD EPYC)."]}